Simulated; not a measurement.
{"formula": "Al2SiO5", "space_group": "Pnma", "property": "point defect", "of": {"defect": "Mg on Al's site", "site": ["Al", "4a", 0, 0, 0]}, "method": {"name": "HSE06 supercell at one k-point, with the atoms held where r²SCAN left them after a search in PBEsol, and corrected for its size", "program": "VASP 6.6.1, with our DFT code for the band gap and the permittivities, and pydefect 0.10.1 for the correction", "known_error": "Only two deep acceptors' levels were checked, which were 0.06 and 0.13 eV deeper than measured; it binds localised holes less deeply than our study in r²SCAN, by up to 2 eV in the widest gaps."}, "notes": ["Only the nearest neighbours are listed, so longer bonds may be left out.", "The remaining notes are on the crystal's structure and ground state.", "The gap in r²SCAN is typically 20 to 30% too narrow, by our tests."], "caution": "Some of these results are doubtful; see the notes after them.", "values": {"host_band_gap_eV": 7.07, "stable_charges": [0, -1], "further_charges_may_be_stable": true, "transition_levels": [{"charges": "0/-1", "above_valence_band_eV": 1.08, "below_conduction_band_eV": 5.99}]}, "structure": {"cell": {"a": 7.68, "b": 5.767, "c": 7.499}, "sites": [["Al", "4a", 0, 0, 0], ["Al", "4c", 0.1549, 0.25, 0.3575], ["Si", "4c", 0.3403, 0.25, 0.8464], ["O", "4c", 0.0017, 0.25, 0.5231], ["O", "4c", 0.0665, 0.25, 0.1431], ["O", "4c", 0.4091, 0.25, 0.6399], ["O", "8d", 0.2227, 0.0143, 0.8742]], "relaxed_in": "r²SCAN", "starting_structure": "a measured one from the Crystallography Open Database"}, "ground_state": {"method": "r²SCAN", "program": "our DFT code", "energy_above_hull_meV_per_atom": 0, "magnetic_order": "none"}, "notes_on_the_results": {"notes": ["Charges from +1 to −1 were calculated, in a supercell of 64 atoms whose images lie 9.5 Å apart. There, at one mean-value k-point, away from Γ, VASP relaxed ten defect structures with PBEsol, and then, with r²SCAN, the best at each charge that the defect held. A relaxation stops, often at its first step in the second functional, once it is predicted to gain under 4 meV more in the first or 8 meV in the second, and that gain is counted. One that runs out of steps may have up to 50 meV left. The size correction (after Kumagai and Oba) uses a static permittivity of 6.5 to 7.5 by axis. Of two sites it is on the one that is lowest at a charge of −1, by 0.35 eV in PBEsol. Its other charges were started only there, and on another site its levels may differ.", "VASP then ran HSE06 on two of the defect's structures and on the perfect cell, with the atoms held. Those are the states that were stable in r²SCAN or might become so, and the hybrid hasn't tested any other charge. The valence-band top is the perfect cell's highest level, moved by r²SCAN's step from its k-point to the true top, and the gap of 7.1 eV is HSE06's by our DFT code.", "As the Fermi level rises through the gap, the defect's charge goes from 0 to −1. (0/−1) lies 1.08 eV above the valence-band top and 5.99 eV below the conduction-band bottom. No positive state was found to be stable in the gap (but no starting structure put a second hole into the first one's distortion).", "Counting from the valence-band top, the study from r²SCAN's energies, in the same gap, has (0/−1) at 2.08 eV. That study's energy at a charge of 0 isn't plain r²SCAN's, whose self-interaction tends to spread a carrier. The trapped hole's energy is taken from its orbital, as calculated in the same structure without that carrier.", "At a charge of −1, it has 6 O at 2.00 to 2.03 Å, where Al had 6 O at 1.87 to 1.95 Å. At a charge of 0, with one unpaired electron and 83% of the atoms' spin on one O, it has 6 O at 1.96 to 2.13 Å, where Al had 6 O at 1.87 to 1.95 Å.", "With self-interaction taken out, the study in r²SCAN traps a hole 2.08 eV from the valence-band top, at a charge of 0. Methods can differ by half an eV or more on such a carrier, even on one structure.", "HSE06 often makes so wide a gap too narrow, by a few tenths of an eV or, in the widest, by over 2 eV, so levels may lie further from one edge or both than is given, and one just inside the true gap may be missed.", "Another form of this crystal is 5 meV per atom lower, so this one may be unstable to a distortion that this supercell can't hold."]}, "run_times": {"this_property": ["Our DFT code, r²SCAN single point (32 atoms, 36 k-points): 11 s on 4 vCPUs (AMD EPYC).", "Our DFT code, HSE06 single point with band energies (32 atoms, 16 k-points, bands at 2 k-points): 62 s on 16 vCPUs (AMD EPYC).", "Our DFT code, r²SCAN single point with band energies (32 atoms, 54 k-points, bands at 4 k-points): 15 s on 4 vCPUs (AMD EPYC).", "Our DFT code, r²SCAN DFPT Γ-point phonons, permittivity and Born charges with their ground state (32 atoms, 36 k-points, further k-points of its own for the field's response): 47 s on 16 vCPUs (AMD EPYC).", "pydefect, finite-size charge corrections, 17 runs: 1 to 2 s each on 4 vCPUs, summing to 32 s.", "Its runs, timed or not, include those on the perfect crystal, and the semilocal search for the defect's structures."]}}